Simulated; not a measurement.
{"formula": "Ti2Ta3Al3", "space_group": "Pmmm", "property": "orbital make-up of the electronic states", "method": {"name": "r²SCAN, with Löwdin's projections of the states", "program": "our DFT code", "known_error": "In our tests on 61 crystals, our DFT code and VASP agreed within 0.05 eV on a centre and 1 point on a share nine times in ten, but another choice of orbitals often changes a share by 10 to 60% of itself, and typically moves a centre by 0.1 eV, or by 0.3 for an early metal's d and 0.7 for a metal's p."}, "notes": ["Our DFT code projects the states on free atoms' orbitals, made orthogonal by Löwdin's method, and our own script averages over energy, so counts and shares are approximate.", "A shell's centre is the mean energy of the middle 80% of its filled states, over all its element's atoms, and its marks are the means around their 10% and 90% points. Its count includes its share of the bonds, so a formally empty shell has one too.", "Energies are from the Fermi level, and states are counted down to −17 eV. A shell may have gaps between its marks, so its centre is a mean and needn't be a level. Weight in a distant band can pull a mark far out, and the centre too.", "Densities of states are of both spins, and are converged to about 5%, except beside narrow peaks and in dips. Those at the Fermi level are averaged over about 0.1 eV, so beside a steep edge they take in its tail.", "The rest of the states lies in shells that aren't named, such as most elements' outer s, or in no orbital, as between the atoms. Most metals' empty p shells aren't projected on, so their neighbours' counts and shares take in part of that weight.", "These states are calculated without spin–orbit coupling, which would split Ta 5d."], "structure": {"cell": {"a": 3.797, "b": 4.161, "c": 8.459}, "sites": [["Ti", "2q", 0, 0, 0.2532], ["Ta", "1e", 0, 0.5, 0], ["Ta", "2t", 0.5, 0.5, 0.2513], ["Al", "1b", 0.5, 0, 0], ["Al", "1d", 0.5, 0, 0.5], ["Al", "1g", 0, 0.5, 0.5]], "relaxed_in": "r²SCAN", "starting_structure": "a calculated one from the Alexandria database"}, "values": {"filled_shells": {"Ti 3d": {"electrons_per_atom": 2.9, "centre_eV": -1.6, "lower_mark_eV": -4.0, "upper_mark_eV": -0.3}, "Ta 5d": {"electrons_per_atom": 4.1, "centre_eV": -2.03, "lower_mark_eV": -4.4, "upper_mark_eV": -0.5}, "Al 3p": {"electrons_per_atom": 2.4, "centre_eV": -3.14, "lower_mark_eV": -6.5, "upper_mark_eV": -0.8}}, "states_at_the_fermi_level_per_eV_per_atom": 0.72, "mean_states_per_eV_per_atom_in_ranges_from_the_fermi_level": {"−1.5 to 0 eV": 0.78, "−0.3 to 0 eV": 0.66, "0 to 0.3 eV": 0.62, "0 to 1.5 eV": 0.68}, "shares_at_the_fermi_level_percent": {"Ta 5d": 42, "Ti 3d": 38, "Al 3p": 11, "the rest": 9}, "states_at_the_fermi_level_per_eV_per_atom_of_its_element": {"Ti 3d": 1.1, "Ta 5d": 0.81, "Al 3p": 0.2}}, "ground_state": {"method": "r²SCAN", "program": "our DFT code", "energy_above_hull_meV_per_atom": 78, "magnetic_order": "none"}, "notes_on_the_results": {"notes": ["Within 1.5 eV of the Fermi level the density of states, per eV and atom and averaged over about 0.1 eV, is highest (0.93) at +0.50 eV. Within 1.5 eV of the Fermi level it is lowest (0.50) at +0.30 eV."]}, "run_times": {"this_property": ["Our DFT code, r²SCAN single point with density of states (8 atoms, 405 k-points, 2,176-point k-mesh for the density of states): 16 s on 16 vCPUs (AMD EPYC)."]}}